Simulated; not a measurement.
{"formula": "La4CoPd3", "space_group": "Pmm2", "property": "electric field gradients and quadrupole couplings", "method": {"name": "r²SCAN", "program": "our DFT code", "known_error": "In our tests on 74 crystals, none a known magnet or with a U, 83 quadrupole couplings lay typically 10% from the measured ones, but small ones can be far off, and in four salts with nearly degenerate d orbitals Fe's Mössbauer splittings were mostly 1.6 to 3 times too large."}, "notes": ["The gradients are for atoms at rest. Vzz is the tensor's principal value of largest size. A coupling is the size of eQVzz/h, for the isotope's tabulated quadrupole moment Q (Stone, IAEA, INDC(NDS)-0833, 2021). A site's number counts its element's sites in the structure's order.", "The gradients are those of the magnetic state, whose order, uneven filling of the orbitals or slight distortion can give a site a gradient or an asymmetry that the structure's symmetry forbids. Where it makes a site's atoms differ, the largest is given. An NQR line leaves out the hyperfine field of that order, which would split it.", "The remaining notes are on the crystal's structure and ground state.", "r²SCAN puts the magnetic metals Cr, Fe and Co too low in energy beside many of their compounds, so one that has been made can seem unstable, most of all where that element is among its competing phases.", "r²SCAN can give a metal moments that are too large, or that the real one lacks, and can choose the wrong order."], "caution": "Some of these results are doubtful; see the notes after them.", "values": {"sites": {"La1": {"Vzz_1e21_V_per_m2": -4.83, "asymmetry": 0.91, "isotope": "139La", "quadrupole_coupling_size_MHz": 24.1, "highest_NQR_line_MHz": 4.7}, "La2": {"Vzz_1e21_V_per_m2": -3.4, "asymmetry": 0.57, "isotope": "139La", "quadrupole_coupling_size_MHz": 16.9, "highest_NQR_line_MHz": 3.5}, "La3": {"Vzz_1e21_V_per_m2": -3.77, "asymmetry": 0.26, "isotope": "139La", "quadrupole_coupling_size_MHz": 18.8, "highest_NQR_line_MHz": 4.0}, "La4": {"Vzz_1e21_V_per_m2": 5.03, "asymmetry": 0.34, "isotope": "139La", "quadrupole_coupling_size_MHz": 25.0, "highest_NQR_line_MHz": 5.3}, "Co": {"Vzz_1e21_V_per_m2": 4.39, "asymmetry": 0.46, "Vzz_axis": "along a", "isotope": "59Co", "quadrupole_coupling_size_MHz": 44.6, "highest_NQR_line_MHz": 9.34}, "Pd1": {"Vzz_1e21_V_per_m2": 5.79, "asymmetry": 0.59, "isotope": "105Pd", "quadrupole_coupling_size_MHz": 92.4, "highest_NQR_line_MHz": 26.2}, "Pd2": {"Vzz_1e21_V_per_m2": 5.04, "asymmetry": 0.22, "isotope": "105Pd", "quadrupole_coupling_size_MHz": 80.4, "highest_NQR_line_MHz": 23.9}, "Pd3": {"Vzz_1e21_V_per_m2": -7.38, "asymmetry": 0.05, "isotope": "105Pd", "quadrupole_coupling_size_MHz": 118, "highest_NQR_line_MHz": 35.3}}}, "structure": {"cell": {"a": 3.911, "b": 4.659, "c": 10.94}, "sites": [["La", "1a", 0, 0, 0], ["La", "1b", 0, 0.5, 0.2822], ["La", "1c", 0.5, 0, 0.523], ["La", "1d", 0.5, 0.5, 0.7873], ["Co", "1a", 0, 0, 0.7415], ["Pd", "1b", 0, 0.5, 0.5665], ["Pd", "1c", 0.5, 0, 0.2356], ["Pd", "1d", 0.5, 0.5, 0.0673]], "relaxed_in": "r²SCAN", "starting_structure": "a calculated one from the Alexandria database"}, "ground_state": {"method": "r²SCAN", "program": "our DFT code", "energy_above_hull_meV_per_atom": 54, "magnetic_order": "antiferromagnetic"}, "notes_on_the_results": {"notes": ["By Löwdin's projections, Co's d orbitals hold 7.86 electrons, and dxy + dx²−y² − (dxz + dyz)/2 − dz² is +0.14, with z along the axis of Vzz. These counts move charge from anions to cations, so they compare only between sites with like neighbours, and to about 0.03 electron. A positive imbalance makes Vzz more positive, but uneven p orbitals, which aren't counted, often outweigh it.", "The gradient at Pd1, Pd2 and Pd3 is what is left of large parts that cancel. In our repeats of gradients over 0.3 × 10²¹ V/m² that passed our other checks, our DFT code's and VASP's sizes differed by over a quarter at 3 of 36 sites of Pd and 12 of 55 of Pt.", "At La1, La2, La3, La4, Pd1, Pd2 and Pd3, a coarser mesh of k-points may change the gradient by up to a quarter, or by 0.04 × 10²¹ V/m² where it is small.", "Where the asymmetry is near 1, Vzz's sign and axis say little."]}, "run_times": {"this_property": ["Our DFT code, r²SCAN single point with electric field gradients, 2 runs (16 atoms, spin-polarised): 2.0 min (216 k-points) and 4.0 min (480 k-points) on 16 vCPUs (AMD EPYC).", "Our DFT code, r²SCAN single point (16 atoms, 216 k-points, spin-polarised): 2.0 min on 16 vCPUs (AMD EPYC).", "Together these used 2.1 vCPU-hours."]}}